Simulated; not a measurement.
{"formula": "MgGa2SiAs4", "space_group": "I-42m", "property": "point defect", "of": {"defect": "Mg vacancy"}, "method": {"name": "HSE06 supercell at one k-point, with the atoms held where r²SCAN left them after a search in PBEsol, and corrected for its size", "program": "VASP 6.6.1, with our DFT code for the band gap and the permittivities, and pydefect 0.10.1 for the correction", "known_error": "This sort of defect wasn't checked systematically, but donors' levels deeper than 0.1 eV were 0.3 eV from measured ones on average, and anion vacancies' 0.5 eV; it binds localised holes less deeply than our study in r²SCAN, by up to 2 eV in the widest gaps."}, "notes": ["VASP then ran HSE06 on six of the defect's structures and on the perfect cell, with the atoms held. Those are the states that were stable in r²SCAN or might become so, and the hybrid hasn't tested any other charge. The valence-band top is the perfect cell's highest level, moved by r²SCAN's step from its k-point to the true top, and the gap of 1.6 eV is HSE06's by our DFT code.", "The remaining notes are on the crystal's structure and ground state.", "The gap in r²SCAN is typically 20 to 30% too narrow, by our tests."], "caution": "Some of these results are doubtful; see the notes after them.", "values": {"host_band_gap_eV": 1.55, "stable_charges": null, "transition_levels": [{"charges": "+4/+3", "above_valence_band_eV": null, "below_conduction_band_eV": null}, {"charges": "+3/+2", "above_valence_band_eV": null, "below_conduction_band_eV": null}, {"charges": "+2/-1", "above_valence_band_eV": null, "below_conduction_band_eV": null}, {"charges": "-1/-2", "above_valence_band_eV": 0.7, "below_conduction_band_eV": 0.85}]}, "structure": {"cell": {"a": 5.769, "c": 11.111}, "sites": [["Mg", "2a", 0, 0, 0], ["Ga", "4d", 0, 0.5, 0.25], ["Si", "2b", 0, 0, 0.5], ["As", "8i", 0.2341, 0.2341, 0.3751]], "relaxed_in": "r²SCAN", "starting_structure": "a calculated one from the Alexandria database"}, "ground_state": {"method": "r²SCAN", "program": "our DFT code", "energy_above_hull_meV_per_atom": 14, "magnetic_order": "none"}, "notes_on_the_results": {"notes": ["Charges from +4 to −2 were calculated, in a supercell of 48 atoms whose images lie 10.7 Å apart. There, at one mean-value k-point, away from Γ, VASP relaxed 39 defect structures with PBEsol, and then, with r²SCAN, the best at each charge that the defect held. A relaxation stops, often at its first step in the second functional, once it is predicted to gain under 4 meV more in the first or 8 meV in the second, and that gain is counted. One that runs out of steps may have up to 50 meV left. The size correction (after Kumagai and Oba) uses a static permittivity of 12.5.", "As the Fermi level rises through the gap, the defect's charge seems to go from +4 to +3, then +2, then −1, then −2. (+4/+3) isn't settled, and came out 0.17 eV above the valence-band top and 1.39 eV below the conduction-band bottom. (+3/+2) isn't settled, and came out 0.20 eV above the valence-band top and 1.35 eV below the conduction-band bottom. (+2/−1) isn't settled: at a charge of 0, a further hole may well be held like the one before it, but this method can't show by how much. The charge of +2 may not be stable at all, since the state at a charge of 0 may lie lower. (−1/−2) lies 0.70 eV above the valence-band top and 0.85 eV below the conduction-band bottom.", "Counting from the valence-band top, the study from r²SCAN's energies, in the same gap, has (+4/+3) at 0.07 eV; (+3/−1) unsettled at 0.10 eV; (−1/−2) at 0.75 eV. That study's energy at a charge of −1 isn't plain r²SCAN's, whose self-interaction tends to spread a carrier. The trapped hole's energy is taken from its orbital, as calculated in the same structure without that carrier. Not all of that study's levels are settled.", "At a charge of −2, its 4 nearest As (at first 2.58 Å away) move about 0.25 Å inwards. At a charge of −1, with one unpaired electron and 49% of the atoms' spin on one As, its 4 nearest As (at first 2.58 Å away) move by up to 0.3 Å inwards. At a charge of +2, one As atom nearby moves 1.6 Å towards the site, and then has 2 As at 2.59 Å and 1 Si at 2.65 Å. At a charge of +3, with one unpaired electron and 47% of the atoms' spin on one Si, one As atom nearby moves 2.4 Å, into the empty site, and then has 3 As at 2.50 to 2.54 Å. At a charge of +4, one As atom nearby moves 2.4 Å, into the empty site, and then has 3 As at 2.49 to 2.53 Å.", "With self-interaction taken out, the study in r²SCAN traps a hole 0.75 eV from the valence-band top, at a charge of −1. Methods can differ by half an eV or more on such a carrier, even on one structure.", "At a charge of 0 or above, the vacancy's holes can bond the anions around it in many ways. So further starting structures brought those anions together, or moved one towards the empty site. The most promising new structures, if any, were also relaxed in r²SCAN, and count where it finds them clearly lower. A still lower one isn't ruled out. That near the valence-band top, and at so high a charge, (+4/+3) and (+3/+2) may not lie in the gap at all, given the error of the correction for the cell's size.", "These further numbers aren't settled. By HSE06's own states, at +4, +3, +2, −1 and −2, (+2/−1) lies 0.25 eV above the valence-band top.", "At a charge of +3 and +4 it has in effect become As on Mg's site beside a vacancy of As. No barrier to that change was calculated, so a plain vacancy may persist, with other levels. Only the nearest neighbours are listed, so longer bonds may be left out.", "The study in r²SCAN has these doubts, which the hybrid hasn't tested. With the Fermi level at the valence-band top, Ga on Mg's site and a distant vacancy of Ga together cost 0.8 eV less, so there this vacancy may turn into such a pair."]}, "run_times": {"this_property": ["Our DFT code, r²SCAN single point (8 atoms, 75 k-points): 7 s on 4 vCPUs (AMD EPYC).", "Our DFT code, HSE06 single point with band energies (8 atoms, 75 k-points, bands at 2 k-points): 46 s on 16 vCPUs (AMD EPYC).", "Our DFT code, r²SCAN single point with band energies (8 atoms, 5×5×5 k-mesh, bands at 4 k-points): 8 s on 4 vCPUs (AMD EPYC).", "Our DFT code, r²SCAN DFPT Γ-point phonons, permittivity and Born charges with their ground state (8 atoms, 147 k-points, 8×8×8 k-mesh for the density and further k-points of its own for the field's response): 46 s on 16 vCPUs (AMD EPYC).", "pydefect, finite-size charge corrections, 48 runs: 2 to 3 s each on 4 vCPUs (AMD EPYC), summing to 98 s.", "Its runs, timed or not, include those on the perfect crystal, and the semilocal search for the defect's structures."]}}